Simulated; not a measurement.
{"formula": "Zr3MoCo8", "space_group": "R3m", "property": "magnetocrystalline anisotropy and orbital moments", "method": {"name": "r²SCAN with spin–orbit coupling, in the projected form, by second variation, summed by tetrahedra, without the spins' canting", "program": "dft", "known_error": "On 20 ferromagnetic metals in our tests, given their measured structures and orders, it had the measured easy direction for 16 and the anisotropy constant within a factor of two for 10, but another order can reverse its sign. r²SCAN has no unique form for spins that can tilt. On 60 random magnets with small cells, in the DFT code but with smearing, older PAW data and coarser k-meshes, the spin–orbit part in its multicollinear form, which we trust less, differed from the projected form's by a median of 21%, and had the other sign for 6."}, "notes": ["The anisotropy is for 0 K, and includes the dipolar energy. We haven't tested the orbital moments against measurements.", "An element's sites are numbered as they come in the structure.", "The remaining notes are on the crystal's structure and ground state.", "r²SCAN puts the magnetic metals Cr, Fe and Co too low in energy beside many of their compounds, so one that has been made can seem unstable, most of all where that element is among its competing phases.", "r²SCAN can give a metal moments that are too large, or that the real one lacks, and can choose the wrong order."], "caution": "Some of these results are doubtful; see the notes after them.", "values": {"anisotropy_constant_MJ_per_m3": 0.024, "anisotropy_energy_meV_per_magnetic_atom": 0.0028, "easy_axis": "c", "direction_is_clear_of_the_k_point_error": false, "spin_magnetisation_T": 0.81, "orbital_moments_μB": {"spins along c": {"Zr1": -0.013, "Zr2": -0.024, "Zr3": -0.023, "Mo": -0.017, "Co1": 0.101, "Co2": 0.087, "Co3": 0.079, "Co4": 0.07}, "spins along a": {"Zr1": -0.017, "Zr2": -0.024, "Zr3": -0.017, "Mo": -0.016, "Co1": 0.078, "Co2": 0.07, "Co3": 0.081, "Co4": 0.082}}}, "structure": {"cell": {"a": 4.868, "c": 23.891}, "sites": [["Zr", "3a", 0, 0, 0], ["Zr", "3a", 0, 0, 0.1281], ["Zr", "3a", 0, 0, 0.5106], ["Mo", "3a", 0, 0, 0.6312], ["Co", "3a", 0, 0, 0.317], ["Co", "3a", 0, 0, 0.817], ["Co", "9b", 0.1668, 0.8332, 0.9005], ["Co", "9b", 0.1675, 0.8325, 0.4001]], "relaxed_in": "r²SCAN", "starting_structure": "a calculated one from the Alexandria database"}, "ground_state": {"method": "r²SCAN", "program": "dft", "energy_above_hull_meV_per_atom": 75, "magnetic_order": "ferromagnetic"}, "notes_on_the_results": {"notes": ["Spin–orbit coupling is added to the collinear state by second variation. In r²SCAN the spin moments within atomic spheres are Zr1 −0.18, Zr2 −0.41, Zr3 −0.27, Mo 1.17, Co1 1.73, Co2 1.44, Co3 1.58, Co4 1.52 μB. The magnetic atoms are taken to be those of Mo, Co1, Co2, Co3 and Co4.", "The easy axis comes out as c. Spins at right angles to it, along a, cost 0.0028 meV per magnetic atom more, so K = 0.0245 MJ/m³, to within about 0.0166 from the k-points and how they are summed. K is too near its error, so which direction is easier isn't settled.", "In meV per magnetic atom, the energy along a less that along c is made of +0.0076 from spin–orbit coupling in second variation with smearing, −0.0038 from removing the smearing and −0.0010 from the dipolar fields between the atoms (without a sample's shape). Half the change in each element's spin–orbit energy is Zr +0.0153, Mo +0.0068, Co −0.0126. That splits what two elements cause together equally between them, and would add up to the first part if second order were exact.", "Orbital moments are means over a site's atoms, projected on orthogonalised (Löwdin) atomic orbitals, in second variation, and positive where parallel to the atom's spin.", "The anisotropy field 2|K|/M would be 0.076 T and the hardness 0.22, but no field, magnetic hardness or energy product is given as a value, since K's sign isn't settled.", "The dipolar part is summed over the spin density of the run without spin–orbit coupling. It leaves out each atom's field on itself, taking an atom to be all the points that lie nearest to it. With touching spheres as the atoms, it would be −0.0009 meV per magnetic atom, in place of −0.0010.", "In its projected form, r²SCAN sees the spin density only along the direction that is being tested, so a tilt of the spins away from that direction has no exchange field. Symmetry lets the spins cant when they lie along some of these directions. The projected form leaves out the energy of that canting, which can exceed the whole anisotropy, and reverse its sign.", "The finest k-mesh has 6,912 points. The directions' energies are summed on it by tetrahedra, which have no smearing but converge more slowly with the k-mesh. The density, the spin and orbital moments and the elements' shares have a Gaussian smearing of 0.1 eV. The PAW data and the cutoff, of 561 eV, are the defaults of the DFT code."]}, "run_times": {"this_property": ["r²SCAN single point (12 atoms, 256 k-points, spin-polarised): 31 s on 8 vCPUs (Intel Xeon).", "NumPy and SciPy, dipolar sum over the spin density: 5 s on 8 vCPUs (Intel Xeon).", "r²SCAN single point with force-theorem magnetic anisotropy, continued from the converged state, 2 runs (12 atoms, 256 k-points, spin-polarised): 5.7 min (2,048-point k-mesh for the non-self-consistent bands) and 13 min (6,912-point k-mesh for the non-self-consistent bands) on 8 vCPUs (Intel Xeon).", "Together these used 2.6 vCPU-hours."]}}